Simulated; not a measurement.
{"property": "hyperfine couplings of a paramagnetic defect, as ESR and ENDOR would see them", "host": "α-Al₂O₃", "formula": "Al2O3", "defect": "Hg on a site of Al", "symbol": "Hg_Al", "charge": 2, "spin_S": "1/2", "method": "Every coupling is calculated by DFT, and not measured, in the plane-wave PAW program VASP 6.6.1 (a patched build), with the tensors as in Szász, Hornos, Marsman and Gali (Phys. Rev. B 88, 075202). Each is under its method's name: the screened hybrid HSE06; DD-PBE0, an unscreened hybrid with a share of 1/ε∞ = 0.322 of exact exchange (with ε∞ from r²SCAN in our DFT code); the meta-GGA r²SCAN; or the GGA PBEsol. With less exact exchange a trapped carrier tends to spread further. The cell has 190 sites, on r²SCAN's lattice from our DFT code, with the Γ point alone, a cutoff of 400 eV and the PAW files Al_GW, Hg and O. The starting structure and the spin came from an earlier search over sites, shapes and spins, in r²SCAN and HSE06 in our DFT code. HSE06 relaxed it at that spin, aiming at forces under 0.05 eV/Å. Each method was then made self-consistent at that one structure and spin, from HSE06's orbitals. The contact term includes VASP's perturbative term for the core's polarisation at O, which VASP finds with a GGA's potential in every method. It leaves out the frozen core's polarisation at Al and Hg. The calculation is scalar-relativistic, with no spin–orbit coupling, and so has no g shift and no orbital term. It has no vibrations either. Nuclear spins, moments and abundances are from EasySpin's table, after Stone (IAEA INDC(NDS)-0658 and 0650).", "lab_check": "For nuclei other than transition-metal guests' own, the method passed its check against 73 measured couplings of 45 centres: HSE06's median error in a coupling's size was 7%, with 65 within 30%. DD-PBE0's was 7%, r²SCAN's 10% and PBEsol's 19%. HSE06's median error in 16 measured quadrupole couplings' sizes was 8%, and 58 of 71 centres had the point group of their source's model. Signs weren't checked, and many of the measured values were read from abstracts or from others' tables. Another 8 measured centres have no finished calculation.", "known_error": "In tests in HSE06 on a few centres, the largest coupling of the atom with the most spin changed by up to 7% in a cell twice as large (5 centres, in SiC, AlN, Si₃N₄ and HfO₂), by up to 3% with a higher cutoff and finer grids (9 centres), and by under 1% when relaxed further (10). In the first two of those tests, weaker couplings changed by up to 11% and 6%. All of those were at the Γ point. For five more centres in smaller cells of InGaZnO₄, In₂O₃ and ZnO, three of them at a mean-value point, the higher cutoff and finer grids changed none by over 4%. In narrower gaps the spin reaches further, and the errors are larger: for Se⁺ in Si, in PBEsol, 512 sites on a mesh changed the nearest Si's coupling by about 20%, and a weaker one by over a factor of two. Each PAW file was tested on a few small radicals or free ions, against all-electron X2C in PySCF in the same functional, with the coupling's operator by our own code. Each isotope below has VASP's error in a for the worst test with s-like spin, and for the worst with pure p or d spin, whose a comes from polarisation alone, where there was such a test. Those errors are percentages of the all-electron HSE06 value, and a positive one lies on the side away from zero. With p or d spin, much of r²SCAN's and PBEsol's difference from HSE06 in a is this error in the core's treatment, so b and the atoms' spins compare the functionals more fairly. The field gradients weren't tested in that way. Quadrupole couplings of B, Zn, Ga, Ge and In may be somewhat off. Searching 47 defects again, with three times the random moves, found a state that was over 0.1 eV lower at 5 of their 154 stable charges (3%), all in oxides.", "definitions": "Couplings are for H = S·A·I, with the state's whole spin S, and include the sign of the isotope's magnetic moment. The isotropic part a is the contact term. The axial part b is half of the dipolar principal value of largest size, so an axial tensor has a + 2b along its axis and a − b across it. At g = 2, 28.0 MHz splits a line by 1 mT. Vzz is the electric field gradient's principal value of largest size, and η is |Vxx − Vyy|/|Vzz|. In the methods other than HSE06, b and Vzz are from the principal values whose axes lie nearest to HSE06's. An atom's spin is the net spin, in electrons, of all the space that is nearer to it than to any other atom, so a vacancy's is shared among its neighbours. The parts by angular momentum are those within its PAW sphere, which misses much of a diffuse orbital and can take in some of a neighbour's. Places are in Å from the defect's middle. They and the axes are in the Cartesian frame of the primitive cell below. A small v is a vacancy.", "notes": ["The a of Hg is rough here, as it leaves out the core's polarisation. VASP's term for that is 31% of it in HSE06, 28% of it in DD-PBE0, 43% of it in r²SCAN and 75% of it in PBEsol.", "The quadrupole coupling of Al may be somewhat too small, through its PAW file."], "structure_in_HSE06": {"in_words": "One Hg lies on a 6-fold site of Al, with 6 O at 2.00 to 2.18 Å.", "atoms_as_element_x_y_z_spin": ["Hg 0.00 0.00 0.00 0.17", "O 1.80 -0.09 0.87 0.02", "O -0.81 1.61 0.86 0.04", "O -1.52 -0.05 -1.38 0.06", "O 0.82 -1.28 -1.38 0.04", "O -1.06 -1.58 0.89 0.25", "O 0.72 1.41 -1.50 0.32"]}, "spin_on_all_atoms_by_element": {"HSE06": {"Al": -0.01, "Hg": 0.17, "O": 0.84}, "DD-PBE0": {"Al": -0.01, "Hg": 0.16, "O": 0.85}, "r²SCAN": {"Al": -0.01, "Hg": 0.18, "O": 0.83}, "PBEsol": {"Al": 0.0, "Hg": 0.18, "O": 0.82}}, "isotopes": {"¹⁹⁹Hg": {"I": "1/2", "γ/2π_MHz/T": 7.712, "natural_abundance_percent": 16.87, "tests_on_radicals": {"with s-like spin": {"all_electron_a_in_HSE06_MHz": 6331, "VASP's_error_percent": {"HSE06": 7, "r²SCAN": 8, "PBEsol": 13}}, "VASP's_error_in_b_in_HSE06_percent": 9}}, "¹⁷O": {"I": "5/2", "γ/2π_MHz/T": -5.774, "Q_barn": -0.0256, "natural_abundance_percent": 0.038, "tests_on_radicals": {"with s-like spin": {"all_electron_a_in_HSE06_MHz": -275, "VASP's_error_percent": {"HSE06": 3, "r²SCAN": 15, "PBEsol": 6}}, "with pure p spin": {"all_electron_a_in_HSE06_MHz": -58.8, "VASP's_error_percent": {"HSE06": 5, "r²SCAN": 69, "PBEsol": 19}}, "VASP's_error_in_b_in_HSE06_percent": 2}}, "²⁷Al": {"I": "5/2", "γ/2π_MHz/T": 11.103, "Q_barn": 0.1466, "natural_abundance_percent": 100.0, "tests_on_radicals": {"with s-like spin": {"all_electron_a_in_HSE06_MHz": 640, "VASP's_error_percent": {"HSE06": -1, "r²SCAN": -5, "PBEsol": 0}}, "with pure p spin": {"all_electron_a_in_HSE06_MHz": -118, "VASP's_error_percent": {"HSE06": 4, "r²SCAN": 11, "PBEsol": -4}}, "VASP's_error_in_b_in_HSE06_percent": 0}}}, "about_the_shells": "No symmetry was imposed on the runs. The approximate point group has those of the crystal's operations that keep the nearby atoms within 0.07 Å (0.2 Å in a flexible network, if its bonds match), and the main spins and their couplings within 15%, in HSE06 or on a mesh if one was run. Spins and tensors are averaged over it, since the supercell and its k-point often have less symmetry than the defect. Where they split like nuclei by more than that, the group found is too low. A shell is the nuclei of one element that lie about as far from the defect's middle and whose principal values match within about 5% of the largest, by symmetry or by chance. Its values are their mean, and its place, neighbours and axis are those of one of them. Only the defect's own atoms, those with the most spin and the most strongly coupled are given, and none that lies nearly as close to the defect's image in the next cell. The values are for one frozen structure, whose spin can be gathered on fewer atoms than ESR finds. A real centre that hops or tunnels between like distortions shows their average, and one on another of the host's sites may differ.", "approximate_point_group": "C1", "shells": [{"nucleus": "¹⁹⁹Hg", "count": 1, "role": "the defect's own", "place_Å": "0.00 0.00 0.00", "from_the_nearest_atom_with_the_most_spin_Å": 2.18, "neighbours": "6 O at 2.00 to 2.18 Å", "spin_on_each_atom": {"HSE06": 0.167, "DD-PBE0": 0.164, "r²SCAN": 0.179, "PBEsol": 0.178}, "spin_in_its_sphere_in_HSE06": {"s": -0.018, "p": -0.023, "d": 0.195}, "isotropic_a_MHz": {"HSE06": -1263, "DD-PBE0": -1433, "r²SCAN": -918, "PBEsol": -488}, "axial_b_MHz": {"HSE06": 98.7, "DD-PBE0": 97.0, "r²SCAN": 99.8, "PBEsol": 105}, "principal_values_in_HSE06_MHz": [-1368, -1355, -1065], "axis_of_b_in_HSE06": "0.44 0.70 -0.56"}, {"nucleus": "¹⁷O", "count": 1, "role": "the one with the most spin in HSE06", "place_Å": "0.72 1.41 -1.50", "neighbours": "3 Al at 1.87 to 2.04 Å and 1 Hg at 2.18 Å", "spin_on_each_atom": {"HSE06": 0.321, "DD-PBE0": 0.338, "r²SCAN": 0.291, "PBEsol": 0.271}, "spin_in_its_sphere_in_HSE06": {"s": 0.007, "p": 0.286}, "isotropic_a_MHz": {"HSE06": -41.4, "DD-PBE0": -45.7, "r²SCAN": -54.2, "PBEsol": -27.2}, "core's_part_of_a_in_HSE06_MHz": 47.1, "axial_b_MHz": {"HSE06": -55.5, "DD-PBE0": -58.7, "r²SCAN": -49.9, "PBEsol": -45.0}, "principal_values_in_HSE06_MHz": [-152, 14.3, 13.9], "axis_of_b_in_HSE06": "-0.11 -0.64 0.76", "quadrupole_coupling_eQVzz/h_MHz": {"HSE06": -5.4, "DD-PBE0": -5.77, "r²SCAN": -4.65, "PBEsol": -4.28}, "η_in_HSE06": 0.55}, {"nucleus": "¹⁷O", "count": 1, "place_Å": "-1.05 -1.58 0.89", "from_the_nearest_atom_with_the_most_spin_Å": 4.22, "neighbours": "3 Al at 1.84 to 1.96 Å and 1 Hg at 2.10 Å", "spin_on_each_atom": {"HSE06": 0.25, "DD-PBE0": 0.252, "r²SCAN": 0.241, "PBEsol": 0.225}, "spin_in_its_sphere_in_HSE06": {"s": 0.007, "p": 0.225}, "isotropic_a_MHz": {"HSE06": -40.3, "DD-PBE0": -44.2, "r²SCAN": -51.1, "PBEsol": -27.6}, "core's_part_of_a_in_HSE06_MHz": 37.0, "axial_b_MHz": {"HSE06": -44.0, "DD-PBE0": -44.8, "r²SCAN": -42.1, "PBEsol": -37.9}, "principal_values_in_HSE06_MHz": [-128, 3.79, 3.65], "axis_of_b_in_HSE06": "0.56 0.81 -0.18", "quadrupole_coupling_eQVzz/h_MHz": {"HSE06": -5.8, "DD-PBE0": -5.87, "r²SCAN": -5.47, "PBEsol": -5.2}, "η_in_HSE06": 0.51}, {"nucleus": "¹⁷O", "count": 1, "place_Å": "-1.52 -0.05 -1.38", "from_the_nearest_atom_with_the_most_spin_Å": 2.68, "neighbours": "3 Al at 1.93 to 2.11 Å and 1 Hg at 2.05 Å", "spin_on_each_atom": {"HSE06": 0.059, "DD-PBE0": 0.067, "r²SCAN": 0.049, "PBEsol": 0.044}, "spin_in_its_sphere_in_HSE06": {"s": 0.002, "p": 0.054}, "isotropic_a_MHz": {"HSE06": -8.6, "DD-PBE0": -8.58, "r²SCAN": -12.7, "PBEsol": -8.16}, "core's_part_of_a_in_HSE06_MHz": 8.91, "axial_b_MHz": {"HSE06": -11.0, "DD-PBE0": -12.5, "r²SCAN": -9.13, "PBEsol": -7.9}, "principal_values_in_HSE06_MHz": [-30.7, 2.5, 2.38], "axis_of_b_in_HSE06": "0.65 0.18 0.74", "quadrupole_coupling_eQVzz/h_MHz": {"HSE06": -9.58, "DD-PBE0": -9.91, "r²SCAN": -8.7, "PBEsol": -8.22}, "η_in_HSE06": 0.37}, {"nucleus": "¹⁷O", "count": 1, "place_Å": "0.82 -1.28 -1.38", "from_the_nearest_atom_with_the_most_spin_Å": 2.69, "neighbours": "3 Al at 1.92 to 2.10 Å and 1 Hg at 2.05 Å", "spin_on_each_atom": {"HSE06": 0.045, "DD-PBE0": 0.045, "r²SCAN": 0.045, "PBEsol": 0.043}, "spin_in_its_sphere_in_HSE06": {"s": 0.001, "p": 0.041}, "isotropic_a_MHz": {"HSE06": -7.67, "DD-PBE0": -7.65, "r²SCAN": -11.9, "PBEsol": -7.78}, "core's_part_of_a_in_HSE06_MHz": 6.84, "axial_b_MHz": {"HSE06": -8.83, "DD-PBE0": -9.07, "r²SCAN": -8.65, "PBEsol": -7.84}, "principal_values_in_HSE06_MHz": [-25.3, 1.37, 0.94], "axis_of_b_in_HSE06": "-0.51 0.58 0.64", "quadrupole_coupling_eQVzz/h_MHz": {"HSE06": -9.3, "DD-PBE0": -9.62, "r²SCAN": -8.42, "PBEsol": -7.95}, "η_in_HSE06": 0.35}, {"nucleus": "¹⁷O", "count": 1, "place_Å": "1.66 2.64 -3.50", "from_the_nearest_atom_with_the_most_spin_Å": 2.53, "neighbours": "4 Al at 1.86 to 1.98 Å", "spin_on_each_atom": {"HSE06": 0.044, "DD-PBE0": 0.04, "r²SCAN": 0.053, "PBEsol": 0.058}, "spin_in_its_sphere_in_HSE06": {"s": 0.001, "p": 0.039}, "isotropic_a_MHz": {"HSE06": -7.27, "DD-PBE0": -7.72, "r²SCAN": -9.8, "PBEsol": -5.54}, "core's_part_of_a_in_HSE06_MHz": 6.42, "axial_b_MHz": {"HSE06": -7.81, "DD-PBE0": -7.29, "r²SCAN": -9.08, "PBEsol": -9.38}, "principal_values_in_HSE06_MHz": [-22.9, 0.55, 0.53], "axis_of_b_in_HSE06": "-0.42 -0.43 0.80", "quadrupole_coupling_eQVzz/h_MHz": {"HSE06": 1.97, "DD-PBE0": 2.03, "r²SCAN": 1.74, "PBEsol": 1.63}, "η_in_HSE06": 0.6}, {"nucleus": "¹⁷O", "count": 1, "place_Å": "-0.81 1.61 0.86", "from_the_nearest_atom_with_the_most_spin_Å": 2.82, "neighbours": "3 Al at 1.89 to 2.02 Å and 1 Hg at 2.00 Å", "spin_on_each_atom": {"HSE06": 0.037, "DD-PBE0": 0.036, "r²SCAN": 0.038, "PBEsol": 0.038}, "spin_in_its_sphere_in_HSE06": {"s": 0.001, "p": 0.034}, "isotropic_a_MHz": {"HSE06": -6.51, "DD-PBE0": -6.43, "r²SCAN": -10.5, "PBEsol": -6.83}, "core's_part_of_a_in_HSE06_MHz": 5.69, "axial_b_MHz": {"HSE06": -7.52, "DD-PBE0": -7.58, "r²SCAN": -7.53, "PBEsol": -6.98}, "principal_values_in_HSE06_MHz": [-21.5, 1.16, 0.85], "axis_of_b_in_HSE06": "-0.34 0.88 0.34", "quadrupole_coupling_eQVzz/h_MHz": {"HSE06": -10.4, "DD-PBE0": -10.7, "r²SCAN": -9.66, "PBEsol": -9.14}, "η_in_HSE06": 0.31}, {"nucleus": "²⁷Al", "count": 1, "place_Å": "2.45 1.39 -2.21", "from_the_nearest_atom_with_the_most_spin_Å": 1.87, "neighbours": "6 O at 1.84 to 1.99 Å", "spin_on_each_atom": {"HSE06": -0.002, "DD-PBE0": -0.002, "r²SCAN": -0.002, "PBEsol": 0.0}, "spin_in_its_sphere_in_HSE06": {"s": -0.001, "p": -0.001}, "isotropic_a_MHz": {"HSE06": -10.2, "DD-PBE0": -10.8, "r²SCAN": -9.37, "PBEsol": -7.61}, "axial_b_MHz": {"HSE06": 0.99, "DD-PBE0": 1.03, "r²SCAN": 0.83, "PBEsol": 0.85}, "principal_values_in_HSE06_MHz": [-11.3, -11.0, -8.2], "axis_of_b_in_HSE06": "0.91 0.06 -0.41", "quadrupole_coupling_eQVzz/h_MHz": {"HSE06": -1.73, "DD-PBE0": -1.75, "r²SCAN": -1.68, "PBEsol": -1.74}, "η_in_HSE06": 0.89}], "agreement_between_methods": {"about": "Each is against HSE06. The overlap is 1 − Σ|s − s′|/Σ(|s| + |s′|) over all atoms, and is 1 where their spins are the same. The counts and the mean are over the shells above that have a principal value of 5 MHz or more in HSE06, and the mean is of the changes' sizes, in the principal value whose axis lies nearest to that of HSE06's largest.", "DD-PBE0": {"overlap_of_the_atoms'_spins": 0.97, "shells_with_the_same_sign_of_a": "8 of 8", "same_strongest_shell": true, "mean_change_in_the_largest_principal_value_percent": 5}, "r²SCAN": {"overlap_of_the_atoms'_spins": 0.95, "shells_with_the_same_sign_of_a": "8 of 8", "same_strongest_shell": true, "mean_change_in_the_largest_principal_value_percent": 12}, "PBEsol": {"overlap_of_the_atoms'_spins": 0.91, "shells_with_the_same_sign_of_a": "8 of 8", "same_strongest_shell": true, "mean_change_in_the_largest_principal_value_percent": 20}}, "host_crystal": {"space_group": "R-3c", "primitive_cell_Å": ["-4.7596 0.0000 0.0000", "2.3798 -4.1219 0.0000", "-2.3798 1.3740 4.3321"], "supercell_matrix": [[-2, -3, -1], [0, 2, -1], [3, 0, -1]], "nearest_image_Å": 12.7}, "run_times": ["a rough start in PBEsol or PBEsol+U, an HSE06 relaxation, and the couplings in HSE06 and then in the three other methods, in VASP (190 atoms): 7,091 s on 16 vCPUs (AMD EPYC)."]}